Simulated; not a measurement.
{"formula": "Ga3AlSb4", "space_group": "P-43m", "property": "point defect", "of": {"defect": "interstitial Ga"}, "method": {"name": "r²SCAN+rVV10 supercell at one k-point, searched from several starting structures in PBEsol, corrected for its size, and set against HSE06's band edges", "program": "VASP 6.6.1, with our DFT code for the band edges and the permittivity, and pydefect 0.10.1 for the correction", "known_error": "This sort of defect wasn't checked systematically, but donors' levels deeper than 0.1 eV were 0.4 eV from measured ones on average, and anion vacancies' 0.6 eV; formation energies were 0.5 eV off for Schottky and Frenkel pairs, nearly all in halides, and a like calculation of neutral oxygen vacancies was 0.8 eV off."}, "notes": ["Charges from +3 to +1 were calculated, in a supercell of 48 atoms whose images lie 10.6 Å apart. There, at one mean-value k-point, away from Γ, VASP relaxed six defect structures with PBEsol, and then, with r²SCAN+rVV10, the best at each charge that the defect held. A relaxation stops, often at its first step in the second functional, once it is predicted to gain under 4 meV more in the first or 8 meV in the second, and that gain is counted. One that runs out of steps may have up to 50 meV left. The size correction (after Kumagai and Oba) uses a static permittivity of 14.8.", "Only its likeliest places were calculated, so a lower one may have been missed. Only the nearest neighbours are listed, so longer bonds may be left out.", "The remaining notes are on the crystal's structure and ground state.", "Without spin–orbit coupling, a narrow gap in r²SCAN+rVV10 of a compound of Sb, Te, Hg or Tl can be too wide as well as too narrow.", "With spin–orbit coupling a gap in r²SCAN+rVV10 is usually too narrow, so it needn't be nearer the real one than the gap without."], "caution": "Some of these results are doubtful; see the notes after them.", "structure": {"cell": {"a": 6.119}, "sites": [["Ga", "3c", 0, 0.5, 0.5], ["Al", "1a", 0, 0, 0], ["Sb", "4e", 0.2507, 0.2507, 0.2507]], "relaxed_in": "r²SCAN+rVV10", "starting_structure": "an ordered model of a disordered alloy, made by putting other elements into a structure from the Materials Project or the Crystallography Open Database and relaxing it with the learned potential PET-OMat"}, "values": {"host_band_gap_eV": 1.06, "stable_charges": [1, 0], "further_charges_may_be_stable": true, "transition_levels": [{"charges": "+1/0", "above_valence_band_eV": 1.05, "below_conduction_band_eV": 0.01, "kind": "shallow donor"}], "formation_energy_with_fermi_level_at_valence_band_top_eV": {"+2": 2.07, "+1": 1.5, "0": 2.56}, "formation_energy_with_fermi_level_in_mid_gap_eV": 2.04, "growth_for_these_energies": {"favours_the_defect": "most", "chemical_potentials_from_elements_at_0_K_eV": {"Ga": 0.0}, "in_equilibrium_with": ["elemental Ga"]}, "opposite_growth": {"chemical_potentials_from_elements_at_0_K_eV": {"Ga": -0.41}, "in_equilibrium_with": ["elemental Sb", "solid AlSb from the Materials Project"], "adds_to_formation_energy_eV": 0.41}}, "ground_state": {"method": "r²SCAN+rVV10", "program": "our DFT code", "energy_above_hull_meV_per_atom": 2, "magnetic_order": "none"}, "notes_on_the_results": {"notes": ["Aligned by the mean electrostatic potential, HSE06's valence-band top lies 0.15 eV below r²SCAN+rVV10's, and its conduction-band bottom 0.20 eV above r²SCAN+rVV10's, whose gap is 0.71 eV with the supercell's settings. These values leave out spin–orbit coupling, which narrows the ground state's gap by 0.22 eV. Unless it is said below, a deep level stays put while those edges move, so its depth changes by that edge's shift.", "The level (+1/0) is shallow: no supercell had that charge, and a hydrogen-like model with a calculated band mass of 0.18 free-electron masses binds it by roughly 0.011 eV.", "At a charge of +1, it has 4 Sb at 2.80 Å, 2 Al at 3.07 Å and 4 Ga at 3.09 to 3.13 Å.", "These energies put the crystal 2 meV per atom above its competing phases of other formulas, which is within the functional's error, so it is taken as level with them, which narrows the chemical potentials' range or fixes them.", "No run was made at a charge of 0, so a deeper state there isn't ruled out. No run was made at a negative charge, since the search stops where PBEsol shows no level of the defect's own for more electrons, so such a state isn't ruled out.", "With the Fermi level at the valence-band top, the formation energy is 2.77 eV at a charge of +3. By these runs that charge is never stable, and in a larger cell the defect may not keep it."]}, "run_times": {"this_property": ["Our DFT code, r²SCAN single point, 2 runs (8 atoms): 6 s (54 k-points) and 10 s (256 k-points) on 4 vCPUs (AMD EPYC).", "Our DFT code, r²SCAN single point with band energies, 3 runs (8 atoms, 5×5×5 k-mesh): from 6 s (bands at 4 k-points) to 12 s (bands at 36 k-points) on 4 vCPUs (AMD EPYC), summing to 27 s.", "Our DFT code, HSE06 single point with band energies (8 atoms, 5×5×5 k-mesh, bands at 2 k-points): 44 s on 16 vCPUs (AMD EPYC).", "Our DFT code, r²SCAN DFPT Γ-point phonons, permittivity and Born charges with their ground state (8 atoms, 256 k-points, 256-point k-mesh for the density and further k-points of its own for the field's response): 49 s on 16 vCPUs (AMD EPYC).", "pydefect, finite-size charge corrections, 9 runs: 2 to 3 s each on 4 vCPUs (AMD EPYC), summing to 19 s.", "Its runs, timed or not, include those on the perfect crystal, and any on an element, but not those behind its hull of competing phases."]}}